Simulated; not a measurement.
{"material": "amorphous Bi₄₉Ti₃₁Nb₂₀ oxide", "nominal_atomic_percent": {"Bi": 17.16, "Nb": 7.01, "O": 64.97, "Ti": 10.86}, "how_its_cells_were_made": "The learned potential PET-MAD-S 1.6 cooled 6 melts of about 100 atoms (starting temperature 3400 to 3900 K) at 75 to 85 K/ps, with its pressure corrected to DFT's, to 45% of their starting temperature, and then to 300 K in a few ps. VASP, in r²SCAN+rVV10 without spin, then relaxed each glass's atoms and volume at 0 K. Springs kept the hot anions from pairing. So fast a quench leaves more disorder than a real glass has, and the composition may really crystallise or unmix.", "cell": "Number 2 of 6. One cell's values scatter about the glass's.", "atoms_in_the_cell": {"Bi": 17, "Nb": 7, "O": 65, "Ti": 11}, "structure": {"method": "A learned potential's quench, last relaxed in r²SCAN+rVV10 by our DFT code.", "cubic_cell_side_angstrom": 11.344, "positions_angstrom": {"Bi": [[2.2, 1.4, 6.88], [5.34, 0.88, 9.22], [9.64, 6.25, 8.4], [4.91, 4.51, 6.74], [0.71, 2.53, 1.91], [7.24, 2.93, 0.74], [10.0, 10.25, 7.55], [1.64, 4.83, 4.63], [4.01, 2.28, 3.58], [0.96, 6.94, 10.87], [4.26, 8.12, 10.5], [6.48, 7.29, 2.75], [8.6, 10.39, 3.79], [1.35, 9.84, 4.96], [4.0, 7.64, 5.95], [11.14, 2.78, 9.31], [7.39, 8.27, 6.52]], "Nb": [[10.43, 1.95, 5.44], [2.97, 3.68, 9.89], [5.69, 0.37, 5.99], [8.35, 5.46, 4.74], [11.02, 9.16, 1.83], [8.91, 8.38, 10.95], [9.83, 5.72, 1.55]], "O": [[7.06, 2.53, 2.76], [6.65, 5.29, 4.12], [6.64, 2.46, 8.63], [6.07, 2.29, 5.49], [9.7, 5.93, 3.48], [7.23, 0.35, 0.22], [4.13, 0.32, 4.67], [7.25, 8.7, 0.44], [0.67, 5.25, 6.59], [2.69, 11.31, 11.04], [11.2, 0.5, 10.91], [2.51, 1.11, 2.43], [0.17, 2.9, 4.21], [9.21, 2.02, 0.61], [2.34, 8.81, 9.92], [0.47, 7.2, 8.74], [4.84, 11.2, 1.89], [9.27, 8.26, 7.66], [11.24, 0.32, 5.61], [9.52, 7.78, 1.59], [1.14, 10.31, 1.37], [6.51, 11.13, 7.54], [9.0, 9.97, 10.02], [5.56, 9.8, 5.38], [8.65, 9.95, 5.83], [2.78, 2.97, 5.43], [2.82, 9.82, 6.96], [2.04, 2.24, 8.85], [6.9, 0.32, 4.39], [3.07, 9.8, 3.13], [2.69, 7.28, 7.65], [8.36, 6.07, 6.51], [3.33, 6.12, 2.32], [10.21, 6.38, 11.03], [4.86, 3.75, 1.56], [10.92, 9.49, 3.66], [2.07, 7.77, 4.45], [11.17, 8.84, 11.03], [5.2, 10.01, 10.66], [0.99, 7.67, 1.93], [9.28, 1.17, 3.97], [11.25, 2.47, 7.16], [5.54, 6.48, 7.03], [3.25, 4.67, 8.15], [4.69, 8.03, 3.62], [0.99, 4.72, 9.43], [2.12, 3.25, 0.25], [7.74, 7.66, 4.42], [3.57, 8.61, 1.04], [8.83, 3.63, 4.88], [3.44, 5.33, 10.89], [11.29, 4.61, 1.55], [9.25, 3.79, 8.62], [8.16, 7.19, 9.75], [4.32, 1.2, 7.3], [8.68, 1.68, 6.44], [8.27, 4.83, 1.24], [6.49, 9.56, 2.65], [0.3, 9.02, 6.65], [4.51, 2.78, 10.07], [0.79, 10.48, 8.8], [9.65, 10.41, 1.23], [9.17, 1.14, 9.3], [2.36, 3.67, 2.76], [3.59, 5.53, 5.39]], "Ti": [[8.34, 2.28, 8.16], [2.79, 7.8, 2.67], [2.99, 10.95, 1.49], [1.61, 5.76, 7.96], [9.34, 0.39, 11.15], [1.67, 8.94, 8.0], [7.61, 2.14, 4.39], [3.36, 4.56, 1.3], [4.89, 10.07, 3.62], [6.25, 10.32, 0.77], [1.09, 10.5, 10.62]]}}, "density": {"method": "The volume that VASP's r²SCAN+rVV10 gave after the learned potential's quench.", "known_error": "It was 4% from the measured density (root mean square) in 45 oxide glasses and dense films.", "g_per_cm3": 6.56}, "thermal_conductivity": {"method": "Calculated by the harmonic theory of Allen and Feldman, in r²SCAN+rVV10 without spin, by our plane-wave PAW DFT code. That relaxed the cell's atoms again at its volume, to 0.003 eV/Å, and found its force constants by perturbation theory, at 500 eV and Γ. They were interpolated to 4×4×4 wavevectors, with the long-ranged forces of the Born charges. A mode's diffusivity sums its couplings to the others by the heat flux, and we gave that sum's delta function a Gaussian's standard deviation of 1 meV, which is four spacings of the lower half of the modes. The modes have Bose–Einstein statistics, and the structure is frozen at every temperature. Anharmonicity, the long free paths of sound waves, any electrons' heat and a film's interfaces are left out.", "known_error": "It usually reads low, and it failed its check on films. For about 55 bulk oxide glasses at room temperature, it gave a median 0.8 of the measured value, and 0.65 to 1.1 for eight in ten. About a quarter of those were measured as diffusivities, which we multiplied by our own heat capacities. For 19 oxide and nitride films the median was 0.8 too, but that range was 0.5 to 1.6, and it predicted the changes between one laboratory's films no better than assuming none. In–Zn and In–Ga–Zn oxides read 0.45 to 0.75, and no oxide of Hf or Zr could be checked. Other temperatures are nearly unchecked, and the cold values can be much lower still, as Si₃N₄'s was at 100 K.", "at_300_k_w_per_m_k": 0.651, "along_x_y_and_z_at_300_k_w_per_m_k": [0.66, 0.631, 0.662], "by_temperature_w_per_m_k": {"100 K": 0.316, "150 K": 0.44, "200 K": 0.534, "250 K": 0.602, "300 K": 0.651, "400 K": 0.713, "500 K": 0.748, "600 K": 0.769}}, "dielectric_response": {"method": "Perturbation theory in r²SCAN+rVV10 by our DFT code, on a shifted 2×2×2 mesh, with the ions' part from the harmonic modes at Γ. One soft mode can dominate that part in a cell.", "known_error": "These weren't themselves checked against measurements. In 356 oxide cells both constants were a median 2% above those of a method in VASP, whose static constant erred by about 25% against measured oxides. That one was 1.6 to 1.8 times too high for five of nine films with much La or Zr, and only 0.4 to 0.6 of the four highest measured constants, those of Nb₂O₅, SrTa₂O₆, LaLuO₃ and a bismuth borate.", "electronic_dielectric_constant": 5.13, "static_dielectric_constant": 28.9, "mean_born_charges_e": {"Bi": 4.37, "Nb": 5.96, "O": -2.61, "Ti": 4.85}}, "run_times": ["r²SCAN+rVV10 relaxation, perturbation theory with a field and Allen–Feldman sums in our DFT code (100 atoms): 704 s on 16 vCPUs (AMD EPYC)."]}